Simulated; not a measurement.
{"formula": "Cu2AlGeS4", "space_group": "I-42m", "property": "Bader charges", "method": {"name": "r²SCAN, with Bader's analysis of the density", "program": "our DFT code", "known_error": "In our tests on over 100 crystals, our DFT code's and VASP's mean charges of an element differed by 0.01 e in the median, and by about 0.3 e at most, in perchlorates, where our DFT code's match a calculation with all the electrons."}, "notes": ["A Bader charge is not an oxidation state: in a salt it's usually smaller, and in an alloy it also counts how the atoms share the space.", "Our own script averages the atoms' charges, and gives any maximum of the density on a bond between two like atoms of a non-metal or metalloid to those atoms.", "Electrons between the atoms, as in an electride, count as an atom's unless the density has a maximum there."], "structure": {"cell": {"a": 5.405, "c": 10.571}, "sites": [["Cu", "4d", 0, 0.5, 0.25], ["Al", "2a", 0, 0, 0], ["Ge", "2b", 0, 0, 0.5], ["S", "8i", 0.235, 0.235, 0.1303]], "relaxed_in": "r²SCAN", "starting_structure": "a calculated one from the Alexandria database"}, "values": {"mean_charges_e": {"Cu": 0.55, "Al": 2.32, "Ge": 1.02, "S": -1.11}, "mean_basin_volumes_Å3": {"Cu": 13.8, "Al": 5.4, "Ge": 17.4, "S": 26.0}}, "ground_state": {"method": "r²SCAN", "program": "our DFT code", "energy_above_hull_meV_per_atom": 105, "magnetic_order": "none"}, "run_times": {"this_property": ["Our DFT code, r²SCAN single point with Bader charges (8 atoms, 600 k-points): 24 s on 4 vCPUs (AMD EPYC)."]}}